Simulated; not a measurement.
{"formula": "GeS", "space_group": "P4/nmm", "property": "lattice thermal conductivity", "of": {"temperature_K": 300}, "method": {"name": "harmonic phonons by finite displacements in r²SCAN+rVV10", "program": "Our DFT code for the forces and phonopy 4.13 for the interpolation, with our own scripts for the force constants and sums", "known_error": "In our tests of r²SCAN, 11 of 136 crystals with a measured structure had an imaginary mode, and in 7 crystals whose lowest mode was at 20i to 73i cm⁻¹, VASP's lay within 9 cm⁻¹ of it."}, "caution": "Some of these results are doubtful; see the notes after them.", "values": {"conductivity_W_per_m_K": null}, "structure": {"origin_choice": 2, "cell": {"a": 3.836, "c": 5.617}, "sites": [["Ge", "2c", 0.25, 0.25, 0.2139], ["S", "2c", 0.25, 0.25, 0.7858]], "relaxed_in": "r²SCAN+rVV10", "starting_structure": "a guess, made by putting other elements into another crystal's structure, and relaxing or resizing it with learned potentials"}, "ground_state": {"method": "r²SCAN+rVV10", "program": "our DFT code", "energy_above_hull_meV_per_atom": 110, "magnetic_order": "none"}, "notes_on_the_results": {"notes": ["No conductivity was calculated, since the Boltzmann equation needs every phonon to be real.", "There are imaginary modes at 6 of the 10 wavevectors that were calculated. The lowest calculated mode is 138i cm⁻¹ at Γ. It has 69% of its kinetic energy on S and 31% on Ge, and moves the atoms mostly perpendicular to c. S moves furthest. So the crystal would distort at 0 K, unless zero-point motion prevents it. Heat can make such a structure stable, which harmonic phonons can't show.", "The remaining notes are on the crystal's structure and ground state.", "Another structure of this formula, a measured one (COD 2107064) in space group Pnma, lies 90 meV per atom below the crystal.", "At its size, the gap in r²SCAN+rVV10 is typically 20 to 40% too narrow, by our tests, and can be under half the real one."]}, "run_times": {"this_property": ["Our DFT code, r²SCAN+rVV10 single point (4 atoms, 864 k-points): 12 s on 4 vCPUs (AMD EPYC).", "Our DFT code, r²SCAN+rVV10 single point, 24 runs: from 7 s (4 atoms, 864 k-points) to 36 s (16 atoms, 216 k-points) on 16 vCPUs (AMD EPYC), summing to 8.6 min.", "Our DFT code, r²SCAN DFPT permittivity and Born charges with their ground state (4 atoms, 256 k-points, 1,372-point k-mesh for the density and further k-points of its own for the field's response): 2.5 min on 4 vCPUs (AMD EPYC).", "phonopy, phonon spectrum and thermal properties from given force constants (4 atoms): 2 s on 4 vCPUs (AMD EPYC).", "phonopy, phonon density of states from given force constants (4 atoms): 2 s on 4 vCPUs (AMD EPYC).", "Together these used 2.5 vCPU-hours."]}}